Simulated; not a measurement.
{"material": "amorphous SiO₂/largely crystalline HfO₂ with an oxide layer of 50% Lu and 50% Nb", "family": "dipole layers between amorphous silica and largely crystalline hafnia", "design": {"dopant": "Nb", "codopant": "Lu", "share": 50}, "added_cations_1e14_per_cm2": {"Lu": 3.63, "Nb": 3.63}, "method": "Learned potentials made this structure. NEP89 quenched the two films, and PET-MAD relaxed them, and then, with every mass set to 25 u, melted the middle of the stack at 5000 K, held it at 3200 K for 4.5 ps, cooled it to 1400 K in 9 ps and then to 100 K, and relaxed it. r²SCAN at 500 eV (PAW, Γ point, dipole correction) then relaxed it for up to 12 steps, towards 0.12 eV/Å. Atoms tagged 0 stayed where the potentials put them, and those tagged 2 moved as one body. The undoped stacks' and crystalline oxides' values were calculated beforehand in the DFT code, with the same PAW files. A threshold shift is the vacuum step of a blank, which is the same stack with a layer of HfO₂, less this stack's.", "check_against_measurements": "This method missed its check: for six elements, differences between mean shifts were 0.32 V off, where 0.25 was allowed and predicting no change gives 0.44. That supports a large change's direction, and not its size. The other quantities are unchecked. No measured shift was compared for Lu. No measured shift was compared for Nb.", "limits": "There is no silicon channel, gate metal or fixed charge, and the layer was put at the interface by hand. The potentials have no explicit long-range electrostatics. PET-MAD's energies favour large dipoles more than r²SCAN's do, so it probably exaggerates differences between layers. The slab's free faces can set its gap. The melt's height is fixed by an assumed volume for each oxide, which the added thickness mostly repeats.", "note": "This is one small glass. Its step scatters from glass to glass by 0.6 to 1.2 V, depending on the layer, so only the mean of many is a prediction. A state's shares are as the DFT code divides it among the atoms, and another division would give other shares.", "zero_of_the_shifts": "The blank only adds HfO₂ to HfO₂, which should shift nothing, yet its vacuum step lies 0.26 ± 0.05 V from that of the stack with no layer, for an unknown cause. So the zero of these shifts is unsure by about that much, and those from the blank were mostly more negative than the measured ones.", "threshold_shift_of_all_cells_V": {"mean": 0.104, "standard_error": 0.074, "cells": 128, "mean_from_the_stack_with_no_layer": 0.369}, "r2SCAN": {"vacuum_step_hafnia_less_silica_eV": -1.141, "slab_gap_eV": 3.067, "highest_filled_state_shares": {"Si": 0.0, "O": 0.94, "Hf": 0.05, "Nb": 0.0, "Lu": 0.01}, "lowest_empty_state_shares": {"Si": 0.01, "O": 0.32, "Hf": 0.02, "Nb": 0.64, "Lu": 0.01}, "threshold_shift_V": -0.252, "largest_force_left_eV_per_angstrom": 1.035, "dopants": {"Lu": {"effective_coordination_number": 5.48, "oxygen_bond_angstrom": 2.206, "share_of_its_oxygens_on_Si": 0.33, "share_of_its_oxygens_on_Hf": 0.58}, "Nb": {"effective_coordination_number": 4.2, "oxygen_bond_angstrom": 1.907, "share_of_its_oxygens_on_Si": 0.19, "share_of_its_oxygens_on_Hf": 0.56}}, "Si_O_Si_bridges": 44, "oxygens_on_one_Si": 8, "O_O_bonds": 0}, "structure_from_the_learned_potentials": {"cell_angstrom": [10.5, 10.5, 29.0], "elements": "Si O O O O O O O O O Si Si O Si O O O O O Si O O Si Si Si O O Si O O O O O Si Si Si Si O O O Si O Si O O Si O Si O O O O O O O Si Si O O Si O Si Si O O Si O O O O O Si Hf Hf O Hf Hf O O O Hf O Hf O O O O O O O O O O O Hf Hf O O O O O O O O O O O Hf O O O Hf O Hf Hf O Hf O O Hf O Hf Hf O O Hf O O Hf O O Hf Hf O Hf O O O Hf O Hf O O Hf O O O O O O O Nb Lu O Nb O Lu Lu O O O Nb Lu O O O O Nb", "tags": "010010000000111110100001100110100011110101010110101010110010011000011110111212122212222222211122112221121221121212111212122211122111212111121221111111111111111111111111", "positions_angstrom": [[1.001, 0.464, 6.176], [0.682, 9.361, 10.14], [0.733, 9.462, 5.549], [10.414, 1.648, 5.835], [2.655, 9.394, 11.959], [9.079, 9.995, 8.513], [3.467, 5.588, 7.388], [7.79, 6.24, 5.188], [2.524, 7.428, 5.563], [0.857, 7.606, 7.501], [3.625, 1.691, 6.64], [9.263, 5.832, 5.771], [9.271, 2.514, 12.532], [4.166, 9.906, 11.72], [6.633, 1.84, 12.435], [7.384, 4.231, 12.061], [6.709, 6.61, 11.578], [1.061, 4.887, 7.738], [0.292, 9.999, 12.759], [0.24, 6.236, 8.131], [2.949, 3.075, 7.126], [9.174, 3.035, 7.868], [0.988, 7.881, 5.899], [7.76, 5.477, 11.124], [3.572, 2.95, 10.527], [4.939, 6.402, 5.24], [7.831, 2.153, 5.81], [9.74, 9.897, 14.116], [0.39, 6.254, 9.731], [4.55, 7.909, 7.32], [4.828, 2.176, 9.808], [6.599, 3.22, 7.868], [0.977, 0.293, 7.782], [2.572, 4.368, 8.001], [7.863, 2.702, 11.794], [0.036, 0.01, 9.101], [0.206, 6.141, 11.325], [7.36, 8.995, 10.368], [10.41, 6.859, 5.178], [5.235, 8.709, 11.999], [3.802, 6.824, 6.355], [7.866, 2.434, 10.173], [9.294, 2.764, 6.244], [7.885, 4.892, 9.584], [5.089, 1.95, 5.972], [6.193, 7.976, 10.914], [3.022, 4.141, 9.553], [7.906, 3.385, 8.845], [8.23, 9.719, 13.479], [3.947, 0.714, 7.873], [4.37, 0.752, 12.613], [9.305, 6.053, 7.395], [10.348, 1.263, 10.052], [6.349, 5.993, 7.35], [0.739, 4.823, 12.145], [5.092, 2.199, 12.803], [7.565, 9.588, 8.844], [6.233, 4.165, 5.413], [0.882, 7.458, 11.996], [6.339, 5.727, 5.743], [6.504, 0.295, 8.618], [4.989, 0.721, 9.09], [1.123, 9.009, 11.657], [2.498, 0.951, 5.728], [7.126, 8.416, 7.825], [6.422, 2.822, 6.281], [9.533, 4.225, 5.518], [9.129, 6.193, 11.56], [5.461, 7.364, 9.6], [2.37, 2.06, 11.024], [4.412, 10.159, 10.148], [5.906, 7.376, 8.055], [3.723, 10.277, 17.944], [8.852, 2.633, 19.708], [1.761, 9.497, 18.282], [8.857, 6.819, 23.393], [1.827, 8.024, 19.716], [1.854, 8.073, 21.809], [8.976, 9.138, 18.364], [1.857, 0.099, 22.003], [3.606, 9.486, 22.292], [5.356, 8.073, 21.811], [5.38, 7.761, 19.622], [0.109, 5.669, 23.816], [3.606, 2.862, 23.764], [8.856, 5.347, 22.007], [0.106, 8.109, 23.765], [5.355, 2.823, 21.807], [7.102, 2.861, 23.763], [7.106, 8.112, 23.768], [3.608, 0.422, 23.817], [8.802, 3.775, 18.078], [3.408, 6.691, 19.377], [0.078, 3.886, 20.229], [3.606, 4.234, 22.292], [0.106, 9.484, 22.295], [0.941, 1.535, 17.308], [7.496, 9.587, 16.433], [0.107, 2.861, 23.762], [7.105, 0.422, 23.822], [1.857, 2.824, 21.807], [5.57, 1.093, 17.778], [6.893, 1.536, 15.367], [3.607, 5.672, 23.82], [9.951, 8.518, 15.002], [8.855, 8.074, 21.811], [5.358, 0.098, 22.003], [7.209, 10.333, 18.475], [0.083, 3.562, 15.736], [5.355, 5.348, 22.004], [3.504, 3.991, 20.099], [7.106, 9.484, 22.297], [7.201, 1.309, 19.888], [1.858, 6.819, 23.391], [3.726, 4.994, 18.29], [7.192, 3.975, 20.085], [5.372, 2.655, 16.326], [8.855, 0.097, 22.008], [9.75, 0.728, 14.988], [5.357, 1.569, 23.391], [3.394, 1.466, 16.441], [8.856, 1.57, 23.392], [5.356, 6.819, 23.393], [7.105, 5.673, 23.817], [0.115, 9.259, 20.237], [0.016, 0.001, 18.486], [5.516, 9.072, 18.129], [0.107, 0.422, 23.818], [1.857, 1.571, 23.39], [7.065, 7.326, 15.084], [7.19, 6.624, 19.576], [1.721, 2.74, 19.719], [7.105, 4.235, 22.292], [8.802, 1.163, 17.936], [0.107, 4.235, 22.292], [3.731, 9.178, 20.044], [1.965, 3.145, 14.262], [9.402, 5.639, 14.537], [5.07, 7.762, 15.976], [1.859, 5.349, 22.0], [8.984, 7.679, 19.713], [3.602, 8.113, 23.762], [8.855, 2.823, 21.808], [7.183, 4.969, 18.203], [1.738, 5.76, 14.631], [3.252, 1.381, 19.318], [8.548, 6.472, 17.32], [4.422, 6.492, 14.744], [4.34, 3.442, 11.949], [4.928, 2.854, 14.272], [3.55, 8.831, 16.584], [6.972, 10.233, 14.84], [0.561, 1.651, 11.891], [5.324, 6.363, 17.7], [8.752, 7.082, 15.585], [7.045, 9.124, 20.159], [8.789, 2.486, 16.233], [3.694, 4.706, 14.145], [6.96, 3.903, 16.349], [0.126, 1.399, 19.869], [5.351, 9.462, 14.725], [1.957, 2.733, 16.309], [5.263, 2.283, 19.759], [1.983, 3.868, 17.96], [0.248, 6.841, 19.41], [5.331, 3.764, 18.226], [3.705, 4.088, 16.228], [0.504, 4.62, 14.143]]}, "structure_after_r2SCAN": {"cell_angstrom": [10.5, 10.5, 29.0], "elements": "Si O O O O O O O O O Si Si O Si O O O O O Si O O Si Si Si O O Si O O O O O Si Si Si Si O O O Si O Si O O Si O Si O O O O O O O Si Si O O Si O Si Si O O Si O O O O O Si Hf Hf O Hf Hf O O O Hf O Hf O O O O O O O O O O O Hf Hf O O O O O O O O O O O Hf O O O Hf O Hf Hf O Hf O O Hf O Hf Hf O O Hf O O Hf O O Hf Hf O Hf O O O Hf O Hf O O Hf O O O O O O O Nb Lu O Nb O Lu Lu O O O Nb Lu O O O O Nb", "tags": "010010000000111110100001100110100011110101010110101010110010011000011110111212122212222222211122112221121221121212111212122211122111212111121221111111111111111111111111", "positions_angstrom": [[1.001, 0.464, 6.176], [0.683, 9.178, 10.0], [0.733, 9.462, 5.549], [10.414, 1.648, 5.835], [2.647, 9.318, 11.791], [9.079, 9.995, 8.513], [3.467, 5.588, 7.388], [7.79, 6.24, 5.188], [2.524, 7.428, 5.563], [0.857, 7.606, 7.501], [3.625, 1.691, 6.64], [9.263, 5.832, 5.771], [9.282, 2.638, 12.541], [4.171, 9.751, 11.592], [6.672, 1.792, 12.303], [7.322, 4.205, 12.006], [7.058, 6.684, 11.566], [1.061, 4.887, 7.738], [0.232, 9.744, 12.604], [0.24, 6.236, 8.131], [2.949, 3.075, 7.126], [9.174, 3.035, 7.868], [0.988, 7.881, 5.899], [7.902, 5.406, 11.138], [3.488, 2.824, 10.447], [4.939, 6.402, 5.24], [7.831, 2.153, 5.81], [9.601, 9.61, 13.875], [0.364, 6.179, 9.729], [4.55, 7.909, 7.32], [4.799, 2.069, 9.809], [6.599, 3.22, 7.868], [0.977, 0.293, 7.782], [2.572, 4.368, 8.001], [7.886, 2.711, 11.746], [0.049, -0.041, 9.117], [0.404, 5.926, 11.322], [7.382, 9.039, 10.366], [10.41, 6.859, 5.178], [5.266, 8.59, 11.962], [3.802, 6.824, 6.355], [7.915, 2.417, 10.144], [9.294, 2.764, 6.244], [7.946, 4.888, 9.579], [5.089, 1.95, 5.972], [6.323, 7.927, 10.897], [2.975, 4.075, 9.543], [7.906, 3.385, 8.845], [8.13, 9.276, 13.185], [3.947, 0.714, 7.873], [4.486, 0.57, 12.476], [9.305, 6.053, 7.395], [10.364, 1.112, 10.177], [6.349, 5.993, 7.35], [1.061, 4.701, 12.157], [5.106, 2.08, 12.584], [7.565, 9.588, 8.844], [6.233, 4.165, 5.413], [0.999, 7.296, 11.93], [6.339, 5.727, 5.743], [6.504, 0.295, 8.618], [4.99, 0.652, 9.058], [1.121, 8.844, 11.519], [2.498, 0.951, 5.728], [7.126, 8.416, 7.825], [6.422, 2.822, 6.281], [9.533, 4.225, 5.518], [9.36, 5.749, 11.697], [5.558, 7.279, 9.626], [2.33, 1.914, 11.002], [4.47, 9.983, 10.033], [5.906, 7.376, 8.055], [3.426, 9.522, 17.555], [8.526, 1.932, 19.234], [1.426, 8.872, 17.845], [8.525, 6.082, 22.886], [1.468, 7.31, 19.204], [1.521, 7.336, 21.302], [8.692, 8.389, 17.701], [1.524, -0.638, 21.497], [3.274, 8.748, 21.786], [5.023, 7.336, 21.304], [5.078, 7.033, 19.134], [-0.223, 4.932, 23.31], [3.274, 2.126, 23.257], [8.524, 4.61, 21.5], [-0.226, 7.372, 23.259], [5.022, 2.086, 21.3], [6.77, 2.124, 23.256], [6.773, 7.375, 23.261], [3.275, -0.315, 23.31], [8.48, 3.142, 17.653], [3.084, 6.006, 19.002], [-0.262, 3.155, 19.722], [3.274, 3.497, 21.786], [-0.226, 8.747, 21.788], [0.658, 1.057, 17.107], [7.289, 9.159, 15.891], [-0.226, 2.124, 23.255], [6.773, -0.315, 23.315], [1.524, 2.087, 21.301], [5.214, 0.381, 17.321], [6.468, 0.886, 14.909], [3.274, 4.935, 23.313], [9.864, 8.425, 14.99], [8.523, 7.337, 21.304], [5.026, -0.639, 21.496], [6.874, 9.696, 17.998], [-0.351, 3.122, 15.376], [5.023, 4.611, 21.497], [3.15, 3.247, 19.634], [6.773, 8.747, 21.79], [6.86, 0.603, 19.395], [1.525, 6.082, 22.884], [3.34, 4.329, 17.91], [6.852, 3.244, 19.62], [5.002, 2.075, 15.963], [8.523, -0.64, 21.501], [9.621, 0.588, 14.482], [5.024, 0.832, 22.884], [3.014, 0.899, 15.941], [8.524, 0.833, 22.886], [5.023, 6.082, 22.886], [6.772, 4.936, 23.31], [-0.297, 8.517, 19.702], [-0.303, -0.648, 18.016], [5.292, 8.346, 17.606], [-0.226, -0.315, 23.311], [1.525, 0.834, 22.884], [6.844, 6.955, 14.967], [6.786, 5.885, 19.268], [1.342, 1.992, 19.174], [6.772, 3.498, 21.785], [8.492, 0.508, 17.46], [-0.225, 3.498, 21.785], [3.453, 8.51, 19.49], [1.566, 2.554, 13.927], [9.292, 5.8, 14.593], [4.75, 7.066, 15.605], [1.526, 4.612, 21.494], [8.635, 6.949, 19.175], [3.27, 7.376, 23.256], [8.523, 2.086, 21.302], [6.839, 4.298, 17.81], [1.426, 5.138, 14.85], [2.924, 0.666, 18.839], [8.159, 5.919, 17.188], [4.184, 5.93, 14.213], [4.318, 3.341, 11.796], [4.728, 2.639, 14.026], [3.184, 7.984, 16.31], [6.564, 9.641, 14.298], [0.562, 1.519, 12.084], [4.986, 5.678, 17.302], [8.456, 7.153, 15.717], [6.803, 8.413, 19.62], [8.412, 1.945, 15.805], [3.175, 4.241, 13.724], [6.617, 3.241, 15.97], [-0.252, 0.638, 19.495], [4.963, 8.872, 14.529], [1.643, 2.19, 15.889], [4.894, 1.557, 19.285], [1.584, 3.321, 17.562], [-0.064, 6.12, 18.921], [4.969, 3.098, 17.816], [3.31, 3.484, 15.878], [0.001, 4.428, 14.059]]}, "run_times": ["melt and quench of 2 cells with the learned potential PET-MAD, 64 runs (168 atoms): 2,389 to 7,216 s each on 4 vCPUs (AMD EPYC, Intel Xeon).", "r²SCAN relaxation, 128 runs (168 atoms): 129 to 948 s each on 16 vCPUs (AMD EPYC, Intel Xeon).", "HSE06 single point, 4 runs (168 atoms): 418 to 875 s each on 16 vCPUs (AMD EPYC, Intel Xeon)."]}